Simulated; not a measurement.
{"formula": "TbPdGa2", "space_group": "Cmcm", "property": "surface energy and work function", "of": {"face": "(1 1 0)", "termination": "2 Ga, with Pd at 0.70 Å beneath it as cut"}, "method": {"name": "r²SCAN on a slab", "program": "our DFT code", "known_error": "In our r²SCAN tests, work functions were 0.2 eV too low on average and up to 0.7 (37 faces of 16 crystals), and five elements' mean surface energies within 21% of measurement; compounds' are untested."}, "notes": ["The surface stress is rough: in our test on one face of a metal, it went from 0.8 to 1.9 N/m with the mesh and the thickness.", "The cut breaks 22.1 Tb–Ga (3.01 to 3.37 Å), 11.0 Pd–Ga (2.66 Å), 5.5 Ga–Ga (2.67 Å) and 5.5 Tb–Pd (3.06 Å) bonds per nm², for the two new faces together.", "The slab is bare and stoichiometric. A learned potential (PET-OMat) chose its cut and starting positions, from which r²SCAN relaxed it. A reconstruction may have been missed, and no other thickness was tried.", "The remaining notes are on the crystal's structure and ground state.", "Tb is calculated as trivalent, with its 4f electrons held in the core, so their moment and levels are left out. Its PAW file is pslibrary's, regenerated with an added f projector that was set by agreement with VASP."], "structure": {"cell": {"a": 4.418, "b": 10.105, "c": 6.577}, "sites": [["Tb", "4c", 0, 0.0896, 0.25], ["Pd", "4c", 0, 0.7998, 0.25], ["Ga", "8f", 0, 0.3729, 0.0546]], "relaxed_in": "r²SCAN", "starting_structure": "a calculated one from the Materials Project", "slab": {"atoms": 24, "thickness_A": 12.1, "surface_cell": {"a": 5.51, "b": 6.58, "gamma": 90.0}}}, "values": {"surface_energy_J_per_m2": 1.52, "work_function_eV": 4.51, "tensile_surface_stress_averaged_over_directions_N_per_m": 0.3, "outer_atoms_move_out_from_slab_middle_A": {"Ga": -0.17}}, "ground_state": {"method": "r²SCAN", "program": "our DFT code", "energy_above_hull_meV_per_atom": 0, "magnetic_order_without_4f_moments": "none"}, "notes_on_the_results": {"notes": ["Another cut of this face gives 1.47 J/m²."]}, "run_times": {"this_property": ["The learned potential PET-OMat, first guess at the structure, which DFT may not use (8 atoms): 14 s on 4 vCPUs (AMD EPYC).", "The learned potential PET-OMat, screening and relaxations of candidate slabs, 3 runs (at most 112 atoms): from 47 s (1 face) to 2.8 min (13 faces) on 16 vCPUs (AMD EPYC), summing to 4.5 min.", "Our DFT code, r²SCAN relaxation in a fixed cell, 4 runs (cell with vacuum): from 25 s (16 atoms, 81 k-points, 5 steps) to 43 s (24 atoms, 42 k-points, 5 steps) on 16 vCPUs (AMD EPYC), summing to 2.2 min.", "Our DFT code, r²SCAN single point, 7 runs: from 11 s (8 atoms, 1,521 k-points) to 40 s (24 atoms, 90 k-points, cell with vacuum) on 16 vCPUs (AMD EPYC), summing to 3.0 min.", "Together these used 2.6 vCPU-hours.", "These runs were for 4 cuts of its faces together."]}}